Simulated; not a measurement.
{"formula": "NaHg2O2I", "space_group": "P6_222", "property": "second-order optical susceptibility", "method": {"name": "the symmetry of the structure as r²SCAN relaxed it, within 0.03 Å", "program": "dft", "known_error": "It is exact for that structure, but the relaxation can lose a weak distortion, and can't find one that the starting structure's symmetry forbids."}, "notes": ["It is zero at low frequency, since the point group allows only d₁₄ = −d₂₅, which Kleinman's symmetry forbids there. At higher frequencies d₁₄ needn't be zero.", "The values leave out spin–orbit coupling.", "The remaining notes are on the crystal's structure and ground state.", "The gap in r²SCAN is typically 20 to 30% too narrow, by our tests.", "With spin–orbit coupling a gap in r²SCAN is usually too narrow, so it needn't be nearer the real one than the gap without."], "structure": {"cell": {"a": 6.692, "c": 10.117}, "sites": [["Na", "3a", 0, 0, 0], ["Hg", "6f", 0.5, 0, 0.167], ["O", "6j", 0.1497, 0.2994, 0.5], ["I", "3d", 0.5, 0, 0.5]], "relaxed_in": "r²SCAN", "starting_structure": "a measured one from the Crystallography Open Database"}, "values": {"powder_d_pm_per_V": 0.0, "largest_d_with_pump_and_harmonic_polarised_alike_pm_per_V": 0.0}, "ground_state": {"method": "r²SCAN", "program": "dft", "energy_above_hull_meV_per_atom": 0, "magnetic_order": "none"}}